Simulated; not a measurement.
{"formula": "In3AsSe3", "space_group": "Cm", "property": "Seebeck coefficient against doping and temperature", "of": {"carriers": "holes"}, "method": {"name": "Boltzmann equation at a constant relaxation time, on HSE06's bands with spin–orbit coupling, as our own script fitted them to its levels and r²SCAN's", "program": "The DFT code and BoltzTraP2 26.3.1", "known_error": "In our tests on 16 doped crystals with gaps under 1 eV in r²SCAN, it missed 66 measured coefficients by 20 μV/K in the median, and nine in ten by under 70."}, "notes": ["BoltzTraP2 interpolated the bands from 353 k-points that symmetry leaves distinct, and misses further points near the edges by about 1 meV.", "Each mass is that of one parabolic band with as many holes and the same conductivity or Seebeck coefficient. Those are of the holes alone, and count the undoped crystal's own among them.", "While one sign of carrier conducts, the coefficient depends on how the relaxation time changes with energy, and not on its length. The second set of values has scattering in proportion to the density of states, which in doped crystals missed measurements by more, nearly always falling short, and sometimes had the wrong sign.", "The highest power factor is sought among the dopings of 10¹⁷ to 10²¹ per cm³ that give the coefficient the carriers' own sign, and leave the Fermi level within 0.5 eV of the gap.", "Doping only moves the Fermi level in the static crystal's bands, which is crude at 10²¹ per cm³. Phonon drag and polarons are left out, and whether the crystal can be so doped or so heated isn't calculated."], "caution": "Some of these results are doubtful; see the notes after them.", "structure": {"cell": {"a": 13.842, "b": 4.151, "c": 7.222, "beta": 100.05}, "sites": [["In", "2a", 0, 0, 0], ["In", "2a", 0.2285, 0, 0.7639], ["In", "2a", 0.488, 0, 0.4961], ["As", "2a", 0.4215, 0, 0.8107], ["Se", "2a", 0.1847, 0, 0.0887], ["Se", "2a", 0.6791, 0, 0.5337], ["Se", "2a", 0.9121, 0, 0.2988]], "relaxed_in": "r²SCAN+rVV10", "starting_structure": "a calculated one from the Materials Project"}, "values": {"net_doping_per_cm3": [1e+18, 1e+19, 1e+20, 1e+21], "seebeck_coefficient_microvolt_per_K": {"300 K": [587, 389, 194, 28], "600 K": [645, 447, 249, 57], "900 K": [513, 475, 278, 81]}, "seebeck_coefficient_with_scattering_by_density_of_states_microvolt_per_K": {"300 K": [559, 362, 175, 21], "600 K": [618, 432, 236, 50], "900 K": [-477, 380, 268, 76]}, "seebeck_coefficient_by_axis_microvolt_per_K": {"best conducting": {"300 K": [588, 390, 195, 30], "600 K": [647, 449, 251, 60], "900 K": [600, 479, 281, 84]}, "second": {"300 K": [571, 373, 178, 14], "600 K": [627, 429, 231, 34], "900 K": [141, 450, 260, 62]}, "third": {"300 K": [604, 405, 206, 9], "600 K": [640, 443, 242, 25], "900 K": [22, 448, 260, 47]}}, "conductivity_over_relaxation_time_1e18_per_ohm_m_s": {"300 K": [0.038, 0.38, 3.6, 25], "600 K": [0.032, 0.32, 3.1, 23], "900 K": [0.032, 0.28, 2.7, 21]}, "conductivity_over_relaxation_time_by_axis_1e18_per_ohm_m_s": {"best conducting": {"300 K": [0.098, 0.98, 9.5, 68], "600 K": [0.084, 0.84, 8.2, 62], "900 K": [0.079, 0.73, 7.1, 56]}, "second": {"300 K": [0.011, 0.11, 0.97, 5.2], "600 K": [0.0078, 0.078, 0.74, 4.4], "900 K": [0.01, 0.062, 0.59, 3.8]}, "third": {"300 K": [0.0045, 0.045, 0.46, 2.9], "600 K": [0.004, 0.04, 0.39, 2.4], "900 K": [0.0063, 0.033, 0.32, 2.0]}}, "undoped_seebeck_coefficient_microvolt_per_K": {"600 K": -531, "900 K": -363}, "undoped_seebeck_coefficient_with_scattering_by_density_of_states_microvolt_per_K": {"600 K": -724, "900 K": -472}, "undoped_seebeck_coefficient_by_axis_microvolt_per_K": {"best conducting": {"600 K": -298, "900 K": -195}, "second": {"600 K": -724, "900 K": -502}, "third": {"600 K": -735, "900 K": -505}}, "undoped_conductivity_over_relaxation_time_1e18_per_ohm_m_s": {"600 K": 0.00098, "900 K": 0.03}, "undoped_conductivity_over_relaxation_time_by_axis_1e18_per_ohm_m_s": {"best conducting": {"600 K": 0.0013, "900 K": 0.042}, "second": {"600 K": 0.00091, "900 K": 0.029}, "third": {"600 K": 0.00067, "900 K": 0.021}}, "undoped_carriers_of_each_sign_per_cm3": {"600 K": 4100000000000000.0, "900 K": 1.4e+17}, "fermi_level_below_the_valence_band_top_eV": {"300 K": [-0.12, -0.06, 0.01, 0.17], "600 K": [-0.28, -0.16, -0.04, 0.17], "900 K": [-0.46, -0.29, -0.1, 0.15]}, "conductivity_mass_in_electron_masses": {"300 K": [0.75, 0.75, 0.78, 1.1], "600 K": [0.88, 0.88, 0.91, 1.2], "900 K": [1.0, 1.0, 1.0, 1.4]}, "seebeck_mass_in_electron_masses": {"300 K": [2.1, 2.1, 2.0, 0.95], "600 K": [1.6, 1.6, 1.6, 0.97], "900 K": [1.4, 1.4, 1.3, 0.95]}, "highest_power_factor_over_relaxation_time_1e10_W_per_m_K2_s": {"300 K": 14, "600 K": 22, "900 K": 26}, "doping_at_that_power_factor_per_cm3": {"300 K": 1e+20, "600 K": 2e+20, "900 K": 3e+20}, "seebeck_coefficient_at_that_power_factor_microvolt_per_K": {"300 K": 172, "600 K": 183, "900 K": 189}, "gap_of_these_bands_eV": 0.91}, "ground_state": {"method": "r²SCAN+rVV10", "program": "dft", "energy_above_hull_meV_per_atom": 18, "magnetic_order": "none"}, "notes_on_the_results": {"notes": ["The bands are r²SCAN's, corrected by a fit to HSE06's own levels at 50 k-points. Near the edges the fit misses a point that is left out of it by about 3 meV, on average.", "The bands have a gap of 0.91 eV, against a gap of 0.47 eV in r²SCAN with spin–orbit coupling. HSE06 was made self-consistent on a thin k-mesh, which can widen a narrow gap by about 0.05 eV.", "Within 0.3 eV of their top, the valence bands have maxima at Γ (one valley).", "The undoped crystal's own electrons and holes change the coefficient by 10 μV/K or more up to 10¹⁸ per cm³ at 900 K, and the second set's often at heavier doping and lower temperature too. Those values hang on the gap, and on giving electrons and holes the same relaxation time.", "The undoped values hang on the gap, and the coefficient above all on the assumption that electrons and holes have the same relaxation time. At 600 K they hold only for a perfect crystal, since a real one's defects can outnumber so few carriers. At 600 K the coefficient can be tens of μV/K off, since the sums count no state over 18 kT from the Fermi level. At 300 K the gap is too wide for the sums to give them.", "The values without an axis are for grains of all orientations side by side. In so low a symmetry the axes are the conductivity's principal ones, which are found anew at each doping and temperature. It can conduct under 5% as well along the third as it does at best, so the coefficient there is of little use, and a few carriers of the other sign can set it.", "The remaining notes are on the crystal's structure and ground state.", "In r²SCAN+rVV10, a gap as narrow as this crystal's is often half the real one, or less."]}, "run_times": {"this_property": ["r²SCAN single point, 2 runs (7 atoms): 6 s (48 k-points) and 22 s (200 k-points) on 4 vCPUs (Intel Xeon).", "r²SCAN single point with band energies, 2 runs (7 atoms, 120 k-points): 18 s (bands at 16 k-points) and 27 s (bands at 194 k-points) on 4 vCPUs.", "r²SCAN+SOC single point with band energies, 6 runs (7 atoms, 96 k-points): from 19 s (bands at 7 k-points) to 43 s (bands at 89 k-points) on 16 vCPUs (AMD EPYC), summing to 3.1 min.", "Gaussian-process model of a hybrid's correction to the bands, 3 runs: 1 to 2 s each on 4 vCPUs (Intel Xeon), summing to 4 s.", "HSE06+SOC single point with band energies, 2 runs (7 atoms, 16 k-points, light settings): 3.7 min (bands at 24 k-points) and 5.0 min (bands at 19 k-points) on 16 vCPUs (AMD EPYC).", "BoltzTraP2, band interpolation and Boltzmann transport (7 atoms, 12 bands, 353 irreducible k-points): 21 s on 4 vCPUs (Intel Xeon).", "BoltzTraP2, band interpolation and search for valleys (7 atoms, 12 bands, 353 irreducible k-points): 13 s on 4 vCPUs (Intel Xeon).", "Together these used 3.3 vCPU-hours."]}}